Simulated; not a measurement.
{"formula": "Co2Rh3Ir4", "space_group": "C2/m", "property": "Mössbauer parameters", "of": {"nucleus": "193Ir"}, "method": {"name": "r²SCAN", "program": "dft", "known_error": "These runs use the DFT code's usual PAW data, as the ground state did."}, "notes": ["The hyperfine field rests on the calculated magnetic order, leaves out its orbital and dipolar parts, which can be as large, and isn't given as a value. It has hardly been tested at this nucleus, and may be several times off.", "Spin–orbit coupling is left out, which can move the gradients at and beside Ir. In our tests it moved some heavy elements' by next to nothing, and Bi's in Bi₂Se₃ by over half.", "The gradients are those of the magnetic state, whose order, uneven filling of the orbitals or slight distortion can give a site a gradient or an asymmetry that the structure's symmetry forbids.", "The remaining notes are on the crystal's structure and ground state.", "r²SCAN puts the magnetic metals Cr, Fe and Co too low in energy beside many of their compounds, so one that has been made can seem unstable, most of all where that element is among its competing phases.", "r²SCAN can give a metal moments that are too large, or that the real one lacks, and can choose the wrong order."], "caution": "Some of these results are doubtful; see the notes after them.", "structure": {"cell": {"a": 13.971, "b": 2.681, "c": 7.187, "beta": 115.36}, "sites": [["Co", "4i", 0.3297, 0, 0.9985], ["Rh", "2a", 0, 0, 0], ["Rh", "4i", 0.151, 0, 0.6812], ["Ir", "4i", 0.1836, 0, 0.3309], ["Ir", "4i", 0.4808, 0, 0.6672]], "relaxed_in": "r²SCAN", "starting_structure": "a calculated one from the Alexandria database"}, "values": {"sites": {"Ir1": {"isomer_shift_mm_per_s": 0.48, "quadrupole_splitting_mm_per_s": -0.14, "Vzz_1e21_V_per_m2": -0.89, "asymmetry": 0.55, "Vzz_axis": "towards a neighbouring Rh", "contact_hyperfine_field_T": null}, "Ir2": {"isomer_shift_mm_per_s": 0.52, "quadrupole_splitting_mm_per_s": 0.17, "Vzz_1e21_V_per_m2": 1.07, "asymmetry": 0.28, "Vzz_axis": "at 43° to its shortest bond (to Rh)", "contact_hyperfine_field_T": null}}, "mean_isomer_shift_mm_per_s": 0.5}, "ground_state": {"method": "r²SCAN", "program": "dft", "energy_above_hull_meV_per_atom": 59, "magnetic_order": "antiferromagnetic"}, "notes_on_the_results": {"notes": ["The parameters are for atoms at rest. Velocities are for the γ ray of 73 keV. The splitting has the sign of eQVzz, for the ground level's tabulated quadrupole moment Q of +751 mb (Stone, IAEA, INDC(NDS)-0833, 2021). A site's number counts its element's sites in the structure's order.", "At Ir1, a coarser mesh of k-points changes the quadrupole splitting by 0.01 mm/s.", "At Ir1 the calculation gives a contact hyperfine field of size 13.2 T.", "At Ir2, a coarser mesh of k-points changes the quadrupole splitting by 0.02 mm/s.", "At Ir2 the calculation gives a contact hyperfine field of size 0.7 T.", "By Löwdin's projections in the DFT code, Ir1's d orbitals hold 7.90 electrons, and dxy + dx²−y² − (dxz + dyz)/2 − dz² is −0.12, with z along the axis of Vzz; Ir2's d orbitals hold 7.87 electrons, and dxy + dx²−y² − (dxz + dyz)/2 − dz² is −0.09, with z along the axis of Vzz. These counts move charge from anions to cations, so they compare only between sites with like neighbours, and to about 0.03 electron. A positive imbalance makes Vzz more positive, but uneven p orbitals, which aren't counted, often outweigh it.", "The isomer shift is against Ir metal, from the density at the nucleus by a straight line that is fitted to the measured shifts of 7 sites. So few sites make the known error itself unsure, and five of them are complex ions, which we calculated in salts of our own choice."]}, "run_times": {"this_property": ["r²SCAN single point with electric field gradients (18 atoms, 900 k-points, spin-polarised): 1.9 min on 16 vCPUs (Intel Xeon).", "r²SCAN single point with electric field gradients on a coarser k-mesh as a check (18 atoms, 400 k-points, spin-polarised): 2.3 min on 16 vCPUs (Intel Xeon).", "r²SCAN single point (18 atoms, 432 k-points, spin-polarised): 2.8 min on 16 vCPUs (Intel Xeon).", "Together these used 1.9 vCPU-hours."]}}